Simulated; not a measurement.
{"series": "cyclo[CCCHCH(O)CH]*, on the clean faces of conductors", "what_changes": "the face", "about": "These values are gathered from the members' own records, and the series may have further members that aren't given here. A pair of members is compared in the methods that have both. The methods disagree on it if two put it in opposite orders, each by more than any stated margin, and it's otherwise too close to tell if one is within that margin. Signs are counted likewise. A percentage is null where the mean size is within the margin. Agreement between methods doesn't show that they're right.", "quantities": [{"quantity": "the energy of H2O(g) + 5 CH4(g) → cyclo[CCCHCH(O)CH]* + 9.5 H2(g), in eV", "methods_and_checks": ["Plane-wave PAW DFT. rev-vdW-DF2 made the structures and vibrations, from starts that learned potentials proposed, and r²SCAN+rVV10, optB88-vdW and RPBE are single points on those structures. optB88-vdW is close kin to rev-vdW-DF2, so their agreement shows little, and RPBE has no dispersion, so it binds large fragments too weakly. A star marks what is adsorbed. Each fragment is alone in its cell on a clean face, where a film that grows is crowded and rough. Energies are electronic, with no zero-point energy unless they say so. Against 9 binding energies of H, O and small molecules on Ru, Rh and Ir, derived from measurements, the mean absolute error was 0.33 eV (29% of the mean size) in rev-vdW-DF2, 0.49 (43%) in r²SCAN+rVV10, 0.33 (29%) in optB88-vdW and 0.29 (25%) in RPBE. In rev-vdW-DF2, all of them were too strong. RPBE's error is mostly that of NH₃ and two alkanes, which it binds too weakly or not at all. In rev-vdW-DF2, 7 differences between them of over 0.2 eV (0.61 on average) were 25% off, and 100% had the right sign. So rev-vdW-DF2 missed our pass mark (0.2 eV and 25%, with differences under 50% off and 85% right in sign). Trends between faces are barely tested. No measured case had a halogen, a precursor or a large ligand, or was on Mo or a compound."], "members": [{"member": "Ir(100)", "rev-vdW-DF2": 5.45, "r²SCAN+rVV10": 5.99, "optB88-vdW": 5.57, "RPBE": 7.65}, {"member": "Rh(100)", "rev-vdW-DF2": 5.8, "r²SCAN+rVV10": 6.32, "optB88-vdW": 5.86, "RPBE": 8.02}], "agreement": {"margin": 0.05, "all methods but RPBE": {"on_each_member's_sign": {"agree": 2, "disagree": 0}, "on_each_pair's_order": {"agree": 1, "disagree": 0}}, "all methods": {"on_each_member's_sign": {"agree": 2, "disagree": 0}, "on_each_pair's_order": {"agree": 1, "disagree": 0}}, "r²SCAN+rVV10 against rev-vdW-DF2": {"on_each_member's_sign": {"agree": 2, "disagree": 0}, "on_each_pair's_order": {"agree": 1, "disagree": 0}, "mean_difference": 0.53, "mean_absolute_difference_as_percent_of_the_mean_size": 9.4, "mean_absolute_difference_in_changes_between_members_as_percent_of_their_mean_size": 5.7}, "optB88-vdW against rev-vdW-DF2": {"on_each_member's_sign": {"agree": 2, "disagree": 0}, "on_each_pair's_order": {"agree": 1, "disagree": 0}, "mean_difference": 0.09, "mean_absolute_difference_as_percent_of_the_mean_size": 1.6, "mean_absolute_difference_in_changes_between_members_as_percent_of_their_mean_size": 17.1}, "RPBE against rev-vdW-DF2": {"on_each_member's_sign": {"agree": 2, "disagree": 0}, "on_each_pair's_order": {"agree": 1, "disagree": 0}, "mean_difference": 2.21, "mean_absolute_difference_as_percent_of_the_mean_size": 39.3, "mean_absolute_difference_in_changes_between_members_as_percent_of_their_mean_size": 5.7}}}]}